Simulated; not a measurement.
{"formula": "Ba4CaMg", "space_group": "P4/mmm", "property": "relaxed structure and formation energy", "method": {"name": "r²SCAN", "program": "dft", "known_error": "On alloys and other crystals with few anions or none in our tests, it missed measured formation enthalpies by 0.05 eV per atom and volumes by 1.5% on average. Its competing phases and elements may have used any of our builds. Put on one zero, their energies agreed within 0.13 meV per atom in nine of ten, but about one magnetic run in fifty ended in another state."}, "notes": ["A learned potential took the relaxation's first steps, and DFT finished it. No distortion of lower symmetry was looked for, except any that an order of spins or orbitals brings, so the crystal may be unstable against one.", "The hull is built from a list of measured and predicted phases of these elements, in the same method. Most of those were relaxed by a learned potential and then loosely by DFT, which in a few left the potential's cell as it was.", "The states at the Fermi level are averaged over about 0.1 eV.", "A label such as Ba1 counts that element's sites, in the structure's order.", "The formation energy is relative to bcc Ba, fcc Ca and hcp Mg.", "Our list of phases has no other structure of this formula, so none was compared."], "caution": "Some of these results are doubtful; see the notes after them.", "values": {"formation_energy_eV_per_atom": -0.011, "energy_above_hull_meV_per_atom": 22, "cohesive_energy_eV_per_atom": 2.0, "band_gap_eV": 0.0, "states_at_fermi_level_per_eV_per_atom": 0.95, "unenhanced_sommerfeld_coefficient_mJ_per_K2_per_mol_of_atoms": 2.24, "density_g_per_cm3": 3.11, "volume_Å3_per_atom": 54.66, "magnetic_order": "antiferromagnetic", "kind_of_order_is_decided_in_this_method": true, "net_moment_μB_per_formula_unit": 0.0, "dimensions_of_bonding": 3, "is_polar": false, "nearest_neighbours_Å": {"Ba–Mg": 3.78, "Ba–Ca": 4.2}, "neighbours": {"Ba1": "4 Mg at 3.78 Å and 9 Ba (1 at 4.21, 4 at 4.43 and 4 at 4.65 Å)", "Ba2": "4 Ca at 4.20 Å and 8 Ba (4 at 4.43 and 4 at 4.65 Å) [cuboctahedron]", "Ca": "8 Ba at 4.20 Å", "Mg": "8 Ba at 3.78 Å [cube]"}, "lowest_mixture_of_other_formulas": [{"formula": "Ba", "share_of_atoms": 0.667}, {"formula": "CaMg2", "space_group": "P6_3/mmc", "share_of_atoms": 0.25, "formation_energy_eV_per_atom": -0.131, "structure_is_from": "the Materials Project"}, {"formula": "Ca", "share_of_atoms": 0.083}], "energy_above_that_mixture_meV_per_atom": 22}, "structure": {"cell": {"a": 4.433, "c": 16.691}, "sites": [["Ba", "2g", 0, 0, 0.3739], ["Ba", "2h", 0.5, 0.5, 0.1678], ["Ca", "1a", 0, 0, 0], ["Mg", "1d", 0.5, 0.5, 0.5]], "relaxed_in": "r²SCAN", "before_relaxation": {"source": "a calculated one from the Alexandria database", "space_group": "P4/mmm", "cell": {"a": 4.428, "c": 16.255}, "sites": [["Ba", "2g", 0, 0, 0.3716], ["Ba", "2h", 0.5, 0.5, 0.1673], ["Ca", "1a", 0, 0, 0], ["Mg", "1d", 0.5, 0.5, 0.5]]}}, "notes_on_the_results": {"notes": ["The relaxed crystal is itself among the listed phases, one from Alexandria.", "DFT often gives a metal weak moments that the real one lacks, so this one's may not be real.", "In its magnetic order, a distortion shifts atoms by up to 0.02 Å, which is averaged out in the structure that is given."]}, "run_times": {"relaxation_and_ground_state": ["The learned potential PET-MAD, first guess at the structure, which DFT may not use (6 atoms): 9 s on 4 vCPUs (Intel Xeon).", "r²SCAN single point, 15 runs: from 8 s (6 atoms, 128 k-points, light settings) to 66 s (12 atoms, 64 k-points, spin-polarised, light settings) on 4 vCPUs (AMD EPYC), summing to 9.2 min.", "r²SCAN single point, 11 runs (spin-polarised, light settings): from 16 s (12 atoms, 64 k-points) to 69 s (24 atoms, 32 k-points) on 16 vCPUs (AMD EPYC), summing to 5.5 min.", "r²SCAN relaxation, 8 runs: from 14 s (6 atoms, 256 k-points, 5 steps) to 92 s (12 atoms, 56 k-points, spin-polarised, 7 steps) on 16 vCPUs (AMD EPYC), summing to 5.8 min.", "r²SCAN relaxation, 2 runs (6 atoms): 22 s (144 k-points, 4 steps) and 36 s (128 k-points, 8 steps) on 4 vCPUs (AMD EPYC).", "r²SCAN single point with band energies (12 atoms, 128 k-points, bands at 131 k-points, spin-polarised): 75 s on 16 vCPUs (AMD EPYC).", "Together these used 4.0 vCPU-hours."]}}